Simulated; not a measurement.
{"formula": "Ti2FeRh", "space_group": "P4/mmm", "property": "magnetic moments under pressure", "method": {"name": "r²SCAN, from cells of slightly less and more volume with the shape and atoms relaxed, at 0 K", "program": "dft", "known_error": "In our tests of r²SCAN on three strongly magnetic metals, the net moment's fall with pressure was within 12% of the measured one in two of them, but three times too small in YFe₂, and in 29 crystals whose d ln m/d ln V was 1 or more, another meta-GGA found no magnetic order in half, and typically differed by a factor of two in the rest."}, "notes": ["The remaining notes are on the crystal's structure and ground state.", "r²SCAN can give a metal moments that are too large, or that the real one lacks, and can choose the wrong order."], "caution": "The crystal's structure or ground state is in some doubt; see the notes after the results.", "structure": {"cell": {"a": 3.017, "c": 6.149}, "sites": [["Ti", "2g", 0, 0, 0.2362], ["Fe", "1c", 0.5, 0.5, 0], ["Rh", "1d", 0.5, 0.5, 0.5]], "relaxed_in": "r²SCAN", "starting_structure": "a calculated one from the Alexandria database"}, "values": {"log_moment_slope_with_log_volume": 3.04, "hydrostatic_bulk_modulus_GPa": 174}, "ground_state": {"method": "r²SCAN", "program": "dft", "energy_above_hull_meV_per_atom": 0, "magnetic_order": "ferromagnetic"}, "notes_on_the_results": {"notes": ["With 2% less and more volume (steps of 0.02 in ln V), and the shape and atoms relaxed, in the same magnetic order, the pressure changes by +3.64 and −3.31 GPa, which is a bulk modulus of 174 GPa. Each 1% of volume changes a by 0.33% and c by 0.33%.", "The integral of the spin density's size, which is 0.77 μB per atom, changes by −5.95% when squeezed and by +6.22% when stretched, so d ln m/d ln V is 3.04. The net moment changes by −0.016 and +0.015 μB per formula unit.", "The remaining notes are on the crystal's structure and ground state.", "Learned potentials relaxed some other structures of this formula and put them higher, and DFT didn't calculate them, so one may still be lower."]}, "run_times": {"this_property": ["r²SCAN relaxation in a fixed cell, 5 runs (4 atoms, 3,872 k-points, spin-polarised): from 9 s (1 step) to 25 s (3 steps) on 16 vCPUs (AMD EPYC), summing to 90 s."]}}